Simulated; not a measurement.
{"formula": "Y3CoIn3Si2", "space_group": "P-62m", "property": "plasma frequency and Fermi velocity", "method": {"name": "r²SCAN", "program": "The DFT code and BoltzTraP2 26.3.1", "known_error": "In our tests on 28 metals, its plasma frequencies missed the measured ones by 13% in the median and were mostly too high, most of all in the magnets Fe and FeSn, at 1.7 and 2.6 times the measured."}, "notes": ["BoltzTraP2 interpolated the bands from 126 irreducible k-points. The sums over the Fermi surface are at 300 K, without spin–orbit coupling. The plasma frequency is Drude's, unscreened. All electrons are taken to have one mean free path λ, which isn't calculated. Correlations that make electrons heavier are left out.", "These are the figures of the magnetic order that is given, and can change much with that order.", "The remaining notes are on the crystal's structure and ground state.", "r²SCAN puts the magnetic metals Cr, Fe and Co too low in energy beside many of their compounds, so one that has been made can seem unstable, most of all where that element is among its competing phases."], "caution": "The crystal's structure or ground state is in some doubt; see the notes after the results.", "structure": {"cell": {"a": 7.199, "c": 4.23}, "sites": [["Y", "3f", 0.4023, 0, 0], ["Co", "1a", 0, 0, 0], ["In", "3g", 0.7566, 0, 0.5], ["Si", "2d", "1/3", "2/3", 0.5]], "relaxed_in": "r²SCAN", "starting_structure": "a calculated one from the Alexandria database"}, "values": {"plasma_frequency_eV": 2.54, "rms_fermi_velocity_1e5_m_per_s": 4.85, "resistivity_times_mean_free_path_1e-16_ohm_m2": 38.5, "lowest_plasma_frequency_eV": 2.53, "highest_plasma_frequency_eV": 2.56, "resistivity_times_mean_free_path_along_best_axis_1e-16_ohm_m2": 36.4, "resistivity_times_mean_free_path_along_worst_axis_1e-16_ohm_m2": 39.6}, "ground_state": {"method": "r²SCAN", "program": "dft", "energy_above_hull_meV_per_atom": 106, "magnetic_order": "antiferromagnetic"}, "notes_on_the_results": {"notes": ["The plasma frequency is 2.53 eV in the ab plane and 2.56 along c, with a root mean square of 2.54. On their own k-mesh, these sums have 0.22 states per eV and atom at the Fermi level.", "The resistivity times λ is 39.6 × 10⁻¹⁶ Ω m² in the ab plane and 36.4 along c, with a harmonic mean of 38.5.", "The remaining notes are on the crystal's structure and ground state.", "Only some starts reach its moments, and DFT often gives such a metal moments that the real one lacks, so this one's may not be real."]}, "run_times": {"this_property": ["r²SCAN single point with band energies, 5 runs (18 atoms, 294 k-points, spin-polarised): from 24 s (bands at 60 k-points) to 3.7 min (bands at 320 k-points) on 16 vCPUs, summing to 9.2 min.", "BoltzTraP2, band interpolation and Boltzmann transport, 3 runs (18 atoms): from 4 s (16 bands, 32 irreducible k-points) to 6 s (16 bands, 126 irreducible k-points) on 4 vCPUs (AMD EPYC), summing to 15 s.", "Together these used 2.5 vCPU-hours."]}}